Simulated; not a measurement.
{"material": "amorphous SiO₂/largely crystalline HfO₂ with an oxide layer of 75% La and 25% Ga", "family": "dipole layers between amorphous silica and largely crystalline hafnia", "design": {"dopant": "La", "codopant": "Ga", "share": 25}, "added_cations_1e14_per_cm2": {"Ga": 1.81, "La": 5.44}, "method": "Learned potentials made this structure. NEP89 quenched the two films, and PET-MAD relaxed them, and then, with every mass set to 25 u, melted the middle of the stack at 5000 K, held it at 3200 K for 4.5 ps, cooled it to 1400 K in 9 ps and then to 100 K, and relaxed it. r²SCAN at 500 eV (PAW, Γ point, dipole correction) then relaxed it for up to 12 steps, towards 0.12 eV/Å. Atoms tagged 0 stayed where the potentials put them, and those tagged 2 moved as one body. The undoped stacks' and crystalline oxides' values were calculated beforehand in the DFT code, with the same PAW files. A threshold shift is the vacuum step of a blank, which is the same stack with a layer of HfO₂, less this stack's.", "check_against_measurements": "This method missed its check: for six elements, differences between mean shifts were 0.32 V off, where 0.25 was allowed and predicting no change gives 0.44. That supports a large change's direction, and not its size. The other quantities are unchecked. No measured shift was compared for Ga.", "limits": "There is no silicon channel, gate metal or fixed charge, and the layer was put at the interface by hand. The potentials have no explicit long-range electrostatics. PET-MAD's energies favour large dipoles more than r²SCAN's do, so it probably exaggerates differences between layers. The slab's free faces can set its gap. The melt's height is fixed by an assumed volume for each oxide, which the added thickness mostly repeats.", "note": "This is one small glass. Its step scatters from glass to glass by 0.6 to 1.2 V, depending on the layer, so only the mean of many is a prediction. A state's shares are as the DFT code divides it among the atoms, and another division would give other shares.", "zero_of_the_shifts": "The blank only adds HfO₂ to HfO₂, which should shift nothing, yet its vacuum step lies 0.26 ± 0.05 V from that of the stack with no layer, for an unknown cause. So the zero of these shifts is unsure by about that much, and those from the blank were mostly more negative than the measured ones.", "threshold_shift_of_all_cells_V": {"mean": -0.557, "standard_error": 0.062, "cells": 128, "mean_from_the_stack_with_no_layer": -0.292}, "r2SCAN": {"vacuum_step_hafnia_less_silica_eV": -0.759, "slab_gap_eV": 3.827, "highest_filled_state_shares": {"O": 0.94, "Si": 0.0, "Hf": 0.06, "La": 0.0, "Ga": 0.0}, "lowest_empty_state_shares": {"O": 0.47, "Si": 0.03, "Hf": 0.42, "La": 0.06, "Ga": 0.03}, "threshold_shift_V": -0.331, "largest_force_left_eV_per_angstrom": 0.112, "dopants": {"Ga": {"effective_coordination_number": 3.96, "oxygen_bond_angstrom": 1.849, "share_of_its_oxygens_on_Si": 0.12, "share_of_its_oxygens_on_Hf": 0.88}, "La": {"effective_coordination_number": 5.61, "oxygen_bond_angstrom": 2.445, "share_of_its_oxygens_on_Si": 0.36, "share_of_its_oxygens_on_Hf": 0.68}}, "Si_O_Si_bridges": 41, "oxygens_on_one_Si": 14, "O_O_bonds": 0}, "structure_from_the_learned_potentials": {"cell_angstrom": [10.5, 10.5, 29.0], "elements": "O O O Si O O Si Si O O O O O O Si O O Si Si O O O Si O O Si Si Si Si O O O Si Si O O O O O O O O O Si O Si O O O O O O Si Si Si O Si O Si O Si O O Si O Si Si O O O O O O O Hf Hf O O O Hf O O O Hf O Hf Hf O O O O Hf O Hf O O Hf O Hf O Hf O O Hf O Hf O O O O O O Hf O O O O Hf Hf Hf O O O O O Hf O Hf O O O Hf Hf Hf O O Hf O Hf O O O O O La O O La O Ga O O La La O O O Ga La O O O La O", "tags": "01010100010011000111100111110000001010000111001100110011100000001111001121211112211112222111111121111222212212222111221122211112121121122122112111111111111111111111", "positions_angstrom": [[1.491, 1.993, 8.641], [0.011, 5.134, 9.568], [9.067, 2.102, 5.136], [3.647, 9.588, 13.783], [9.126, 8.83, 7.293], [2.367, 7.004, 9.536], [10.117, 4.784, 8.017], [3.852, 3.66, 6.304], [1.049, 8.034, 7.36], [4.615, 8.591, 10.079], [8.272, 7.332, 5.293], [5.706, 0.946, 7.862], [7.238, 2.104, 9.632], [0.349, 10.154, 8.753], [5.2, 6.271, 6.919], [8.322, 10.027, 5.098], [3.523, 3.583, 7.865], [0.81, 0.872, 9.658], [1.547, 5.686, 10.086], [1.099, 6.182, 11.568], [5.536, 6.016, 12.283], [2.605, 4.09, 5.392], [10.39, 8.672, 8.296], [10.081, 1.525, 10.496], [6.784, 7.235, 10.129], [9.692, 9.714, 13.562], [6.242, 8.791, 10.37], [6.995, 2.954, 10.997], [1.323, 4.971, 5.767], [8.034, 4.657, 5.489], [4.728, 7.453, 5.913], [4.507, 6.543, 8.366], [7.152, 0.854, 8.614], [3.943, 8.838, 6.209], [3.628, 2.037, 10.208], [4.949, 4.838, 6.215], [7.077, 4.538, 10.607], [9.481, 3.463, 7.313], [6.614, 1.457, 5.417], [8.233, 0.871, 7.394], [0.058, 4.29, 5.027], [7.016, 9.903, 9.4], [2.715, 2.272, 12.662], [3.712, 7.792, 8.99], [1.112, 4.947, 7.395], [1.286, 8.006, 5.747], [8.161, 9.684, 14.073], [2.437, 4.312, 10.08], [4.82, 10.1, 5.782], [6.773, 6.34, 7.18], [10.146, 3.52, 15.321], [9.999, 7.819, 9.604], [9.26, 3.594, 5.696], [5.319, 1.043, 6.272], [2.768, 2.958, 9.15], [5.176, 9.377, 14.315], [9.764, 1.975, 12.026], [9.29, 6.03, 7.378], [9.034, 8.709, 5.669], [0.013, 8.662, 5.019], [8.076, 6.075, 6.296], [2.578, 8.879, 5.359], [1.52, 6.485, 5.27], [8.101, 0.973, 5.772], [6.539, 9.228, 11.877], [3.064, 1.172, 11.536], [6.774, 6.033, 11.246], [0.061, 3.304, 12.404], [3.565, 8.89, 7.788], [4.25, 2.17, 5.876], [2.883, 8.154, 13.642], [10.205, 0.446, 16.266], [6.96, 5.504, 23.274], [0.45, 1.958, 21.203], [4.248, 5.741, 23.374], [10.24, 8.993, 16.722], [2.83, 0.081, 14.743], [1.818, 3.762, 19.761], [7.69, 0.974, 17.486], [4.364, 1.838, 23.414], [8.272, 0.39, 23.416], [9.763, 2.281, 18.438], [6.998, 3.793, 19.974], [8.908, 7.53, 19.787], [3.563, 2.04, 19.702], [7.029, 7.432, 22.588], [1.466, 3.697, 21.805], [5.326, 7.454, 23.807], [0.045, 3.621, 23.394], [8.515, 7.929, 16.203], [10.066, 6.204, 13.734], [8.934, 2.019, 16.279], [7.286, 2.139, 15.073], [1.07, 1.96, 19.109], [6.451, 0.65, 19.743], [1.478, 8.643, 17.76], [9.622, 9.212, 23.209], [3.315, 9.539, 21.231], [1.486, 6.547, 18.18], [5.127, 4.722, 17.668], [7.827, 2.177, 19.184], [8.088, 8.19, 23.981], [8.375, 6.314, 21.443], [9.238, 5.241, 22.968], [5.755, 2.088, 21.981], [3.49, 3.518, 18.266], [2.778, 2.248, 22.332], [4.958, 5.528, 21.559], [7.064, 7.308, 19.082], [2.394, 5.154, 22.811], [3.042, 0.13, 23.573], [8.547, 9.145, 21.499], [6.45, 4.01, 21.826], [0.724, 6.879, 16.203], [3.56, 7.158, 18.749], [7.873, 3.575, 17.27], [10.321, 6.901, 23.454], [4.237, 9.068, 23.044], [9.798, 7.107, 11.431], [2.802, 9.04, 19.321], [4.695, 3.788, 23.889], [5.556, 0.149, 23.534], [8.083, 3.428, 22.872], [8.411, 1.515, 21.034], [9.171, 9.081, 18.53], [6.078, 3.52, 16.074], [9.936, 8.842, 12.217], [9.449, 1.933, 22.751], [5.672, 7.584, 16.6], [0.27, 0.484, 23.361], [8.08, 6.396, 12.146], [5.345, 6.582, 18.186], [6.892, 0.248, 21.908], [1.326, 7.053, 14.324], [1.974, 5.082, 14.072], [2.941, 7.482, 23.27], [1.751, 0.352, 21.84], [6.87, 5.256, 15.318], [1.357, 6.959, 22.062], [5.862, 8.902, 21.641], [1.489, 0.095, 19.74], [0.162, 5.286, 21.454], [0.899, 8.928, 22.177], [1.459, 7.393, 20.095], [4.018, 4.267, 12.826], [3.928, 0.009, 12.344], [5.696, 2.663, 11.901], [8.976, 5.572, 16.395], [5.042, 2.235, 17.493], [0.208, 4.442, 13.777], [4.414, 9.805, 18.414], [9.943, 6.319, 18.554], [6.425, 0.648, 13.252], [6.702, 7.517, 14.296], [10.038, 0.799, 13.155], [1.833, 0.374, 10.826], [2.377, 4.988, 17.461], [4.825, 1.016, 18.934], [6.895, 9.402, 17.669], [2.138, 2.248, 17.412], [8.158, 2.313, 12.013], [4.425, 3.289, 14.865], [2.15, 2.103, 15.086], [0.213, 8.937, 14.598]]}, "structure_after_r2SCAN": {"cell_angstrom": [10.5, 10.5, 29.0], "elements": "O O O Si O O Si Si O O O O O O Si O O Si Si O O O Si O O Si Si Si Si O O O Si Si O O O O O O O O O Si O Si O O O O O O Si Si Si O Si O Si O Si O O Si O Si Si O O O O O O O Hf Hf O O O Hf O O O Hf O Hf Hf O O O O Hf O Hf O O Hf O Hf O Hf O O Hf O Hf O O O O O O Hf O O O O Hf Hf Hf O O O O O Hf O Hf O O O Hf Hf Hf O O Hf O Hf O O O O O La O O La O Ga O O La La O O O Ga La O O O La O", "tags": "01010100010011000111100111110000001010000111001100110011100000001111001121211112211112222111111121111222212212222111221122211112121121122122112111111111111111111111", "positions_angstrom": [[1.491, 1.993, 8.641], [0.003, 5.109, 9.554], [9.067, 2.102, 5.136], [3.812, 9.858, 13.774], [9.126, 8.83, 7.293], [2.372, 7.024, 9.513], [10.117, 4.784, 8.017], [3.852, 3.66, 6.304], [1.049, 8.034, 7.36], [4.618, 8.613, 10.079], [8.272, 7.332, 5.293], [5.706, 0.946, 7.862], [7.274, 2.172, 9.535], [0.332, 10.149, 8.785], [5.2, 6.271, 6.919], [8.322, 10.027, 5.098], [3.523, 3.583, 7.865], [0.809, 0.89, 9.65], [1.506, 5.722, 10.04], [1.088, 6.278, 11.503], [5.568, 6.108, 12.064], [2.605, 4.09, 5.392], [10.39, 8.672, 8.296], [10.097, 1.665, 10.392], [6.847, 7.351, 10.016], [9.788, 10.058, 13.331], [6.236, 8.836, 10.395], [7.051, 3.111, 10.834], [1.323, 4.971, 5.767], [8.034, 4.657, 5.489], [4.728, 7.453, 5.913], [4.507, 6.543, 8.366], [7.152, 0.854, 8.614], [3.943, 8.838, 6.209], [3.644, 2.08, 10.157], [4.949, 4.838, 6.215], [7.16, 4.668, 10.382], [9.481, 3.463, 7.313], [6.614, 1.457, 5.417], [8.233, 0.871, 7.394], [0.058, 4.29, 5.027], [7.016, 9.976, 9.471], [2.684, 2.398, 12.566], [3.723, 7.801, 8.992], [1.112, 4.947, 7.395], [1.286, 8.006, 5.747], [8.294, 10.147, 13.928], [2.416, 4.351, 10.046], [4.82, 10.1, 5.782], [6.773, 6.34, 7.18], [10.246, 3.901, 15.032], [10.035, 7.774, 9.568], [9.26, 3.594, 5.696], [5.319, 1.043, 6.272], [2.743, 2.985, 9.134], [5.335, 9.8, 14.345], [9.838, 2.271, 11.868], [9.29, 6.03, 7.378], [9.034, 8.709, 5.669], [0.013, 8.662, 5.019], [8.076, 6.075, 6.296], [2.578, 8.879, 5.359], [1.52, 6.485, 5.27], [8.101, 0.973, 5.772], [6.506, 9.214, 11.922], [3.07, 1.269, 11.489], [6.84, 6.121, 11.09], [0.112, 3.629, 12.171], [3.565, 8.89, 7.788], [4.25, 2.17, 5.876], [3.174, 8.371, 13.594], [10.455, 0.91, 15.911], [7.228, 6.11, 22.936], [0.717, 2.565, 20.868], [4.516, 6.347, 23.036], [10.446, 9.425, 16.419], [2.904, 0.269, 14.709], [2.046, 4.374, 19.386], [7.899, 1.387, 17.218], [4.633, 2.445, 23.076], [8.54, 0.996, 23.078], [9.96, 2.758, 18.092], [7.256, 4.397, 19.636], [9.194, 8.086, 19.476], [3.67, 2.523, 19.342], [7.298, 8.038, 22.25], [1.734, 4.303, 21.467], [5.594, 8.06, 23.469], [0.314, 4.228, 23.056], [8.705, 8.336, 15.928], [10.166, 6.603, 13.576], [9.053, 2.436, 15.992], [7.4, 2.547, 14.806], [1.265, 2.511, 18.797], [6.635, 1.235, 19.465], [1.712, 9.115, 17.408], [9.89, 9.818, 22.872], [3.562, 10.122, 20.88], [1.714, 7.029, 17.919], [5.353, 5.209, 17.405], [8.013, 2.717, 18.858], [8.356, 8.796, 23.643], [8.643, 6.92, 21.105], [9.506, 5.847, 22.63], [6.023, 2.694, 21.643], [3.662, 4.026, 17.891], [3.047, 2.854, 21.994], [5.226, 6.134, 21.222], [7.312, 7.855, 18.837], [2.662, 5.76, 22.473], [3.311, 0.737, 23.236], [8.815, 9.751, 21.161], [6.718, 4.616, 21.488], [0.881, 7.309, 15.983], [3.768, 7.667, 18.57], [8.041, 3.986, 16.978], [10.589, 7.507, 23.116], [4.506, 9.674, 22.706], [9.815, 7.306, 11.463], [2.995, 9.588, 18.987], [4.963, 4.395, 23.551], [5.824, 0.755, 23.196], [8.351, 4.035, 22.534], [8.674, 2.122, 20.69], [9.409, 9.603, 18.171], [6.227, 3.991, 15.785], [9.822, 9.174, 11.974], [9.717, 2.539, 22.413], [5.864, 7.925, 16.457], [0.538, 1.09, 23.023], [8.123, 6.469, 12.028], [5.56, 7.012, 18.087], [7.16, 0.854, 21.57], [1.52, 7.369, 14.152], [2.055, 5.415, 13.879], [3.209, 8.088, 22.932], [2.019, 0.958, 21.502], [7.078, 5.696, 15.052], [1.626, 7.565, 21.724], [6.131, 9.509, 21.303], [1.677, 0.639, 19.397], [0.429, 5.884, 21.115], [1.168, 9.534, 21.839], [1.595, 8.011, 19.767], [4.003, 4.46, 12.603], [4.025, 0.198, 12.294], [5.747, 2.845, 11.726], [9.145, 6.016, 16.198], [5.266, 2.732, 17.224], [0.308, 4.824, 13.501], [4.628, 10.317, 18.09], [10.16, 6.8, 18.282], [6.494, 1.007, 13.193], [6.793, 7.844, 14.087], [10.228, 1.141, 13.003], [1.834, 0.426, 10.832], [2.673, 5.573, 17.085], [5.008, 1.525, 18.64], [7.061, 9.822, 17.329], [2.269, 2.803, 17.055], [8.227, 2.561, 11.883], [4.637, 3.706, 14.59], [1.9, 2.189, 14.861], [0.382, 9.281, 14.273]]}, "run_times": ["melt and quench of 2 cells with the learned potential PET-MAD, 64 runs (164 atoms): 2,234 to 7,259 s each on 4 vCPUs (AMD EPYC, Intel Xeon).", "r²SCAN relaxation, 128 runs (164 atoms): 120 to 1,363 s each on 16 vCPUs (AMD EPYC, Intel Xeon).", "HSE06 single point, 4 runs (164 atoms): 431 to 812 s each on 16 vCPUs (AMD EPYC, Intel Xeon)."]}